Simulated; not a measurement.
{"formula": "Sr2MgAu2Zn", "space_group": "Ibam", "property": "orbital make-up of the electronic states", "method": {"name": "r²SCAN, with Löwdin's projections of the states", "program": "our DFT code", "known_error": "In our tests on 61 crystals, our DFT code and VASP agreed within 0.05 eV on a centre and 1 point on a share nine times in ten, but another choice of orbitals often changes a share by 10 to 60% of itself, and typically moves a centre by 0.1 eV, or by 0.3 for an early metal's d and 0.7 for a metal's p."}, "notes": ["Our DFT code projects the states on free atoms' orbitals, made orthogonal by Löwdin's method, and our own script averages over energy, so counts and shares are approximate.", "A shell's centre is the mean energy of the middle 80% of its filled states, over all its element's atoms, and its marks are the means around their 10% and 90% points. Its count includes its share of the bonds, so a formally empty shell has one too.", "In our tests against measurement (in arXiv:1505.05245 and arXiv:2007.11150), r²SCAN put the d states of Zn and Cd 1.6 to 3.2 eV too high.", "Energies are from the Fermi level, and states are counted down to −12 eV, or −17 for Zn 3d. A shell may have gaps between its marks, so its centre is a mean and needn't be a level. Weight in a distant band can pull a mark far out, and the centre too.", "Densities of states are of both spins, and are converged to about 5%, except beside narrow peaks and in dips. Those at the Fermi level are averaged over about 0.1 eV, so beside a steep edge they take in its tail.", "The empty d shell of Sr is projected on for the shares, and not for the counts.", "The d shell of Sr is wide enough to take in part of the neighbours' states, so its weight at the Fermi level can be too high.", "These states are calculated without spin–orbit coupling, which would split Au 5d."], "caution": "Some of these results are doubtful; see the notes after them.", "structure": {"cell": {"a": 6.265, "b": 15.256, "c": 6.416}, "sites": [["Sr", "8j", 0.245, 0.3295, 0], ["Mg", "4a", 0, 0, 0.25], ["Au", "8j", 0.2442, 0.6039, 0], ["Zn", "4b", 0.5, 0, 0.25]], "relaxed_in": "r²SCAN", "starting_structure": "a calculated one from the Alexandria database"}, "values": {"filled_shells": {"Au 5d": {"electrons_per_atom": 9.8, "centre_eV": -4.86, "lower_mark_eV": -5.4, "upper_mark_eV": -4.5}, "Zn 3d": {"electrons_per_atom": 10.0, "centre_eV": -7.48, "lower_mark_eV": -7.6, "upper_mark_eV": -7.0}}, "states_at_the_fermi_level_per_eV_per_atom": 0.61, "mean_states_per_eV_per_atom_in_ranges_from_the_fermi_level": {"−1.5 to 0 eV": 0.35, "−0.3 to 0 eV": 0.53, "0 to 0.3 eV": 0.62, "0 to 1.5 eV": 0.58}, "shares_at_the_fermi_level_percent": {"Sr 4d": 45, "Au 5d": 3, "the rest": 52}, "states_at_the_fermi_level_per_eV_per_atom_of_its_element": {"Sr 4d": 0.83, "Au 5d": 0.049, "Zn 3d": 0.005}}, "ground_state": {"method": "r²SCAN", "program": "our DFT code", "energy_above_hull_meV_per_atom": 30, "magnetic_order": "none"}, "notes_on_the_results": {"notes": ["Within 1.5 eV of the Fermi level the density of states, per eV and atom and averaged over about 0.1 eV, is highest (0.83) at the upper end of that range. Within 1.5 eV of the Fermi level it is lowest (0.18) at −0.90 eV.", "The rest of the states lies in shells that aren't named, such as most elements' outer s, or in no orbital, as between the atoms. At the Fermi level it is so large that the named shells are a poor description. Most metals' empty p shells aren't projected on, so their neighbours' counts and shares take in part of that weight."]}, "run_times": {"this_property": ["Our DFT code, r²SCAN single point with density of states, 2 runs (12 atoms, 6×6×6 k-mesh, 12×12×12 k-mesh for the density of states): 52 to 55 s each on 16 vCPUs (AMD EPYC).", "Of these, the runs added for the analysis of the shells (methods run: r²SCAN) used 14 vCPU-minutes.", "Of these, the runs added for the analysis of the Fermi level (methods run: r²SCAN) used 15 vCPU-minutes.", "A calculation may also rest on runs that weren't added for it."]}}